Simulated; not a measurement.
{"series": "Splitting the dimer of AuZ, in the gas", "what_changes": "the ligand Z", "about": "These values are gathered from the members' own records, and the series may have further members that aren't given here. A pair of members is compared in the methods that have both. The methods disagree on it if two put it in opposite orders, each by more than any stated margin, and it's otherwise too close to tell if one is within that margin. Signs are counted likewise. A percentage is null where the mean size is within the margin. Agreement between methods doesn't show that they're right.", "quantities": [{"quantity": "the reaction's enthalpy at 298 K, in kJ/mol", "methods_and_checks": ["Single points, in Gaussian bases, on PBE0-D3(BJ) structures, with shared vibrational and spin–orbit terms. CCSD(T) is in a triple-zeta basis, with MP2's correction to quadruple zeta. A member may never have been made. The check that follows covers only the members that are marked as within it. On 20 measured enthalpies of splitting dimers (halides of Li, Na, K, Al, Ga, In, Sn and Fe, and Al2Me6), ωB97M-V is off by a mean of 5 kJ/mol (3.1%), and passes the marks that were set beforehand."], "members": [{"member": "Au(Me-amd) (Z = Me-amd, N,N'-dimethylacetamidinato)", "note": "The dimer is bridged by 2 Me-amd.", "ωB97M-V": 470.5, "PBE0-D3(BJ)": 468.2, "r²SCAN-D4": 466.7, "ωB97M(2)": 499.9, "CCSD(T)": 477.3}, {"member": "Au(iPr-fmd) (Z = iPr-fmd, N,N'-diisopropylformamidinato)", "note": "The dimer is bridged by 2 iPr-fmd.", "ωB97M-V": 512.8, "PBE0-D3(BJ)": 520.2, "r²SCAN-D4": 526.5, "ωB97M(2)": 548.8}, {"member": "Au(triaz) (Z = triaz, 1,3-diisopropyltriazenido)", "note": "The dimer is bridged by 2 triaz.", "ωB97M-V": 440.6, "PBE0-D3(BJ)": 435.1, "r²SCAN-D4": 432.1, "ωB97M(2)": 471.5}], "agreement": {"margin": 4.0, "all methods": {"on_each_member's_sign": {"agree": 3, "disagree": 0}, "on_each_pair's_order": {"agree": 3, "disagree": 0}}, "PBE0-D3(BJ) against ωB97M-V": {"on_each_member's_sign": {"agree": 3, "disagree": 0}, "on_each_pair's_order": {"agree": 3, "disagree": 0}, "mean_difference": -0.133, "mean_absolute_difference_as_percent_of_the_mean_size": 1.1, "mean_absolute_difference_in_changes_between_members_as_percent_of_their_mean_size": 17.9}, "r²SCAN-D4 against ωB97M-V": {"on_each_member's_sign": {"agree": 3, "disagree": 0}, "on_each_pair's_order": {"agree": 3, "disagree": 0}, "mean_difference": 0.467, "mean_absolute_difference_as_percent_of_the_mean_size": 1.8, "mean_absolute_difference_in_changes_between_members_as_percent_of_their_mean_size": 30.7}, "ωB97M(2) against ωB97M-V": {"on_each_member's_sign": {"agree": 3, "disagree": 0}, "on_each_pair's_order": {"agree": 3, "disagree": 0}, "mean_difference": 32.1, "mean_absolute_difference_as_percent_of_the_mean_size": 6.8, "mean_absolute_difference_in_changes_between_members_as_percent_of_their_mean_size": 9.1}}}]}